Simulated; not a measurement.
{"formula": "PbZr3O8", "space_group": "I-42m", "property": "Seebeck coefficient against doping and temperature", "of": {"carriers": "holes"}, "method": {"name": "Boltzmann equation at a constant relaxation time, on r²SCAN's bands with spin–orbit coupling", "program": "The DFT code and BoltzTraP2 26.3.1", "known_error": "In our only tests with gaps over 1 eV in r²SCAN, on three oxides and TiCoSb, whose gaps reach 2.2 eV, it fell short of all 14 measured coefficients, typically by a third."}, "notes": ["BoltzTraP2 interpolated the bands from 85 k-points that symmetry leaves distinct, and misses further points near the edges by about 1 meV.", "Each mass is that of one parabolic band with as many holes and the same conductivity or Seebeck coefficient.", "The values without an axis are for grains of all orientations side by side.", "While one sign of carrier conducts, the coefficient depends on how the relaxation time changes with energy, and not on its length. The second set of values has scattering in proportion to the density of states, which in doped crystals missed measurements by more, nearly always falling short, and sometimes had the wrong sign.", "Doping only moves the Fermi level in the static crystal's bands, which is crude at 10²¹ per cm³. Phonon drag and polarons are left out, and whether the crystal can be so doped or so heated isn't calculated.", "The remaining notes are on the crystal's structure and ground state.", "The gap in r²SCAN is typically 20 to 30% too narrow, by our tests."], "caution": "Some of these results are doubtful; see the notes after them.", "structure": {"cell": {"a": 5.143, "c": 10.653}, "sites": [["Pb", "2a", 0, 0, 0], ["Zr", "2b", 0, 0, 0.5], ["Zr", "4d", 0, 0.5, 0.25], ["O", "8i", 0.2284, 0.2284, 0.3429], ["O", "8i", 0.2474, 0.2474, 0.0982]], "relaxed_in": "r²SCAN", "starting_structure": "a guess, made by putting other elements into another crystal's structure, and relaxing or resizing it with learned potentials"}, "values": {"net_doping_per_cm3": [1e+18, 1e+19, 1e+20, 1e+21], "seebeck_coefficient_microvolt_per_K": {"300 K": [735, 537, 344, 181], "600 K": [859, 661, 463, 272], "900 K": [907, 709, 511, 314]}, "seebeck_coefficient_with_scattering_by_density_of_states_microvolt_per_K": {"300 K": [613, 415, 223, 75], "600 K": [755, 557, 360, 182], "900 K": [838, 640, 443, 254]}, "seebeck_coefficient_by_axis_microvolt_per_K": {"a": {"300 K": [736, 538, 346, 178], "600 K": [848, 650, 453, 260], "900 K": [897, 699, 501, 305]}, "c": {"300 K": [728, 530, 340, 194], "600 K": [896, 697, 500, 311], "900 K": [936, 737, 539, 342]}}, "conductivity_over_relaxation_time_1e18_per_ohm_m_s": {"300 K": [0.0072, 0.072, 0.71, 6.4], "600 K": [0.0055, 0.055, 0.55, 5.3], "900 K": [0.0047, 0.047, 0.47, 4.6]}, "conductivity_over_relaxation_time_by_axis_1e18_per_ohm_m_s": {"a": {"300 K": [0.0087, 0.087, 0.86, 7.9], "600 K": [0.0065, 0.065, 0.65, 6.2], "900 K": [0.0053, 0.053, 0.53, 5.1]}, "c": {"300 K": [0.0041, 0.041, 0.4, 3.5], "600 K": [0.0037, 0.037, 0.37, 3.6], "900 K": [0.0037, 0.037, 0.37, 3.7]}}, "fermi_level_below_the_valence_band_top_eV": {"300 K": [-0.14, -0.08, -0.02, 0.05], "600 K": [-0.37, -0.25, -0.13, -0.01], "900 K": [-0.62, -0.44, -0.26, -0.08]}, "conductivity_mass_in_electron_masses": {"300 K": [3.9, 3.9, 4.0, 4.4], "600 K": [5.1, 5.1, 5.1, 5.3], "900 K": [5.9, 5.9, 6.0, 6.1]}, "seebeck_mass_in_electron_masses": {"300 K": [6.5, 6.5, 6.7, 8.1], "600 K": [8.5, 8.5, 8.5, 8.8], "900 K": [8.2, 8.2, 8.2, 8.2]}, "highest_power_factor_over_relaxation_time_1e10_W_per_m_K2_s": {"300 K": 21, "600 K": 39, "900 K": 46}, "doping_at_that_power_factor_per_cm3": {"300 K": 1e+21, "600 K": 1e+21, "900 K": 1e+21}, "seebeck_coefficient_at_that_power_factor_microvolt_per_K": {"300 K": 181, "600 K": 272, "900 K": 314}, "gap_of_these_bands_eV": 2.69}, "ground_state": {"method": "r²SCAN", "program": "dft", "energy_above_hull_meV_per_atom": 45, "magnetic_order": "none"}, "notes_on_the_results": {"notes": ["The bands have a gap of 2.69 eV, against a gap of 2.67 eV without spin–orbit coupling.", "Within 0.3 eV of their top, the valence bands have maxima at the zone-boundary point k = (0, 0, 1) (one valley), at Γ (one valley, 0.05 eV lower), at the zone-boundary point k = (0, 0, 1) (one valley, shared by 2 bands, 0.05 eV lower), at a point near k = (0.55, 0, 0) (4 valleys, 0.24 eV lower) and further off at other points. Here k is in the reciprocal axes of the conventional cell. Valleys with a barrier of under 15 meV between them count as one.", "The highest power factor is sought among the dopings of 10¹⁷ to 10²¹ per cm³ that give the coefficient the carriers' own sign, and leave the Fermi level within 0.5 eV of the gap. At 300, 600 and 900 K it is still rising at one of those limits."]}, "run_times": {"this_property": ["r²SCAN+SOC single point with band energies, 2 runs (12 atoms, 75 k-points): 12 s (bands at 34 k-points) and 22 s (bands at 83 k-points) on 16 vCPUs (AMD EPYC).", "BoltzTraP2, band interpolation and Boltzmann transport (12 atoms, 20 bands, 85 irreducible k-points): 7 s on 4 vCPUs (AMD EPYC).", "BoltzTraP2, band interpolation and search for valleys (12 atoms, 20 bands, 85 irreducible k-points): 3 s on 4 vCPUs (AMD EPYC).", "Together these used 9.7 vCPU-minutes."]}}